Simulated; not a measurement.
{"formula": "La6PtGa2", "space_group": "P-62m", "property": "electric field gradients and quadrupole couplings", "method": {"name": "r²SCAN", "program": "dft", "known_error": "These runs use's own PAW data, which differ from the ground state's."}, "notes": ["The gradients are for atoms at rest. Vzz is the tensor's principal value of largest size. A coupling is the size of eQVzz/h, for the isotope's tabulated quadrupole moment Q (Stone, IAEA, INDC(NDS)-0833, 2021). A site's number counts its element's sites in the structure's order.", "Spin–orbit coupling is left out, which can move the gradients at and beside Pt. In our tests it moved some heavy elements' by next to nothing, and Bi's in Bi₂Se₃ by over half.", "We haven't compared a gradient at Pt with measurement, so the known error doesn't cover it."], "caution": "Some of these results are doubtful; see the notes after them.", "values": {"sites": {"La1": {"Vzz_1e21_V_per_m2": 17.1, "asymmetry": 0.45, "isotope": "139La", "quadrupole_coupling_size_MHz": 85.3, "highest_NQR_line_MHz": 17.9}, "La2": {"Vzz_1e21_V_per_m2": 3.11, "asymmetry": 0.28, "isotope": "139La", "quadrupole_coupling_size_MHz": 15.5, "highest_NQR_line_MHz": 3.3}, "Pt": {"Vzz_1e21_V_per_m2": 1.45, "asymmetry": 0.0, "Vzz_axis": "along c"}, "Ga": {"Vzz_1e21_V_per_m2": -0.09, "asymmetry": 0.0, "isotope": "69Ga", "quadrupole_coupling_size_MHz": 0.36, "highest_NQR_line_MHz": 0.18}}}, "structure": {"cell": {"a": 8.167, "c": 4.614}, "sites": [["La", "3f", 0.4248, 0, 0], ["La", "3g", 0.7512, 0, 0.5], ["Pt", "1a", 0, 0, 0], ["Ga", "2d", "1/3", "2/3", 0.5]], "relaxed_in": "r²SCAN", "starting_structure": "a calculated one from the Alexandria database"}, "ground_state": {"method": "r²SCAN", "program": "dft", "energy_above_hull_meV_per_atom": 31, "magnetic_order": "none"}, "notes_on_the_results": {"notes": ["By Löwdin's projections in the DFT code, Pt's d orbitals hold 8.90 electrons, and dxy + dx²−y² − (dxz + dyz)/2 − dz² is +0.10, with z along the axis of Vzz. These counts move charge from anions to cations, so they compare only between sites with like neighbours, and to about 0.03 electron. A positive imbalance makes Vzz more positive, but uneven p orbitals, which aren't counted, often outweigh it.", "The gradient at Pt is what is left of large parts that cancel.", "At La1, La2 and Ga, a coarser mesh of k-points may change the gradient by up to a quarter, or by 0.04 × 10²¹ V/m² where it is small."]}, "run_times": {"this_property": ["r²SCAN single point with electric field gradients (9 atoms, 1,800 k-points): 2.7 min on 4 vCPUs (Intel Xeon).", "r²SCAN single point with electric field gradients on a coarser k-mesh as a check (9 atoms, 896 k-points): 1.7 min on 4 vCPUs (Intel Xeon).", "r²SCAN single point (9 atoms, 396 k-points): 39 s on 4 vCPUs (AMD EPYC).", "Together these used 20 vCPU-minutes."]}}